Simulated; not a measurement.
{"film": "amorphous SiOₓ with x = 1.5", "guest": "W", "charge": "+1", "method": "Plane-wave PAW DFT in our DFT code, at Γ, in fixed periodic cells with one added atom of the guest. Many starts were proposed by a learned potential, and r²SCAN found every structure here, with a cutoff of 330 eV, coarse grids and a held total spin. Energies are single points at those structures, with a free spin and the program's search for lower electronic states, in r²SCAN, r²SCAN+rVV10 and PBEsol at 570 eV, and in HSE06 and DD-PBE0 at 510 eV. (The cutoffs are smooth, and the program's warnings quote their upper ends, 10% higher.) Another method may prefer another site, spin or path than r²SCAN's. DD-PBE0 is PBE0 with 1/ε∞ of exact exchange, here 0.39. A full shell with a wide gap was tested for a magnetic state only in r²SCAN. There is no spin–orbit coupling, and no thermal or zero-point term. A cell's highest filled and lowest empty Kohn–Sham levels are given where they lie at the guest, shifted for its images, which can put them outside the gap.", "cells": "The film is modelled by 5 periodic cells, with no surface, which were chosen from 12 for a low energy and a wide gap. Each was built from chosen groups, with no dangling bond, by Wooten, Winer and Weaire's bond switching on our own rough springs, at a chosen 2.2 g/cm³, so its chemistry is assumed, and a deposited film has more defects. The learned potential PET-MAD-S 1.6 then relaxed each, with or without a brief anneal, and kept whichever of 60 or more local disturbances lowered it, and r²SCAN+rVV10 relaxed it to zero stress. This record uses 2 of them.", "check_against_measurements": "This film and charge haven't been checked. In the method's main check, which it missed, singly charged ions' barriers in SiO₂ and As₂Se₃ were about a quarter too low. Six looser comparisons were from 56% too low to 31% too high, and four disputed or doubtful measurements were missed by factors of 2 to 9.", "known_errors": "Cells' barriers scatter by a median 21% of their mean. A missed chain leaves a barrier too high, and a missed site too low. Searched twice as hard from another seed, 11 barriers under 2.8 eV moved by a mean of 7% (37% at worst). Higher ones are usually too high: 11 moved by a mean of 12% (39% at worst), mostly downwards. The RPA, at r²SCAN's structures, differed from 113 full shells' barriers by a mean of 4%, and VASP's r²SCAN from 14 barriers by 1%. In cells four times as large, 9 barriers at charge +1 moved by a mean of 1.4%, and 3 other saddles weren't found again. Real films have rarer and deeper traps, and other defects, than a few small cells do.", "film_alone": {"atoms_in_a_cell": {"Si": 44, "O": 66}, "density_g_per_cm3": 2.22, "r²SCAN_permittivity_at_Γ_as_a_median_of_three_cells": {"static": 4.45, "optical": 2.58}, "gap_at_Γ_eV": {"r²SCAN": 3.25, "r²SCAN+rVV10": 3.2, "PBEsol": 2.83, "HSE06": 4.02, "DD-PBE0": 5.84}}, "definitions": "A cell's barrier is the highest top on the lowest chain of hops found that takes the guest from its lowest site to a site at least 10 Å away, and counts from the lowest site. The search, in r²SCAN, pulled the guest from the low sites in many directions, ran elastic bands between some of them, converged the saddles that mattered, and relaxed to both sides of each. The other methods were run only at the first site and r²SCAN's one or two highest tops, so they can miss their own highest. It's that atom's own barrier, with no field and no other defect. The charge is the whole cell's, and the barrier has no correction for its images. The film's strain energy is that of its atoms as they stand, with the guest taken away, over the untouched film. Its lasting change compares the last site with the first, each emptied and relaxed. Two of the film's atoms count as bonded up to 0.33 Å over their covalent radii's sum, unless both are Si, Ge, B or P and they share two or more N, O or C neighbours. A bond is listed as broken or made only if their distance also changes by over 0.5 Å, and a metal's contacts with metals, Si or Ge aren't listed.", "this_charge's_mean_energy_over_the_stablest_at_mid-gap_eV": {"r²SCAN": 1.05, "HSE06": 1.04}, "mean_barrier_eV": {"r²SCAN": 2.75, "r²SCAN+rVV10": 2.74, "PBEsol": 2.95, "HSE06": 2.77, "DD-PBE0": 2.75}, "methods_spread_percent_of_r²SCAN's": 8, "methods_agree_on_the_cells'_order": true, "rates": {"about": "log₁₀ of the rate a second of such a move, from each method's mean barrier, with an assumed prefactor of 10¹³ a second, no field, and the film and the charge unchanged. An error of 0.2 eV is 1.5 powers of ten at 400 °C.", "100 °C": {"r²SCAN": -24.1, "r²SCAN+rVV10": -24.0, "PBEsol": -26.8, "HSE06": -24.4, "DD-PBE0": -24.1, "r²SCAN's_slowest_and_fastest_cells": [-29.9, -18.5]}, "400 °C": {"r²SCAN": -7.6, "r²SCAN+rVV10": -7.5, "PBEsol": -9.1, "HSE06": -7.7, "DD-PBE0": -7.6, "r²SCAN's_slowest_and_fastest_cells": [-10.8, -4.5]}}, "by_cell": {"cell 1": {"search": "17 paths that a learned potential proposed, 296 pulls (54 of them drawing together atoms of the film that had lost a bond) and 19 bands met 201 sites and 65 converged saddles, in 16,134 force calls, of which the last 4,179 gained little or nothing.", "barrier_eV": {"r²SCAN": 2.33, "r²SCAN+rVV10": 2.34, "PBEsol": 2.39, "HSE06": 2.27, "DD-PBE0": 2.23}, "r²SCAN": {"lowest_site": {"film's_bonds_changed": {"broken": {"Si–O": 1}, "made": {"Si–O": 1}}, "neighbours_Å": "O 1.91, O 2.26, Si 2.43, Si 2.43, O 2.59", "cell's_moment_μB": 3.0, "guest's_Hirshfeld_moment_μB": 2.3, "highest_filled_level": {"over_the_film's_valence_edge_eV": 0.31, "share_on_the_guest": 0.66}, "lowest_empty_level": {"over_the_film's_valence_edge_eV": 1.68, "share_on_the_guest": 0.54}, "film's_strain_energy_eV": 5.97, "atoms_within_3.6_Å_of_the_guest_xyz": "O 0.10 -1.83 0.53; O -0.65 2.16 -0.05; Si 0.79 0.60 -2.22; Si -1.21 -0.98 -1.86; O 1.52 0.09 2.09; O -0.10 2.04 2.49; O 0.30 2.12 -2.57; O 2.91 -1.55 0.59; O -0.34 -0.29 -3.32; Si -0.77 2.86 -1.59; Si -0.41 3.11 1.33; Si -0.26 -3.16 1.34"}, "highest_top": {"distance_from_the_lowest_site_Å": 5.0, "film's_bonds_changed_since_then": {"broken": {"Si–O": 1}, "made": {"Si–O": 1}}, "neighbours_Å": "O 2.06, Si 2.33, Si 2.46, O 2.47, Si 2.60", "cell's_moment_μB": 1.0, "guest's_Hirshfeld_moment_μB": 0.93, "highest_filled_level": {"over_the_film's_valence_edge_eV": 0.09, "share_on_the_guest": 0.6}, "lowest_empty_level": {"over_the_film's_valence_edge_eV": 1.31, "share_on_the_guest": 0.45}, "film's_strain_energy_eV": 3.64, "atoms_within_3.6_Å_of_the_guest_xyz": "O 1.08 0.53 1.67; Si -1.12 -1.48 -1.41; Si -1.25 1.25 -1.70; O 0.46 -1.41 -1.98; Si -0.45 -2.31 1.09; Si 0.24 -0.68 2.54; O -2.06 2.17 -0.59; O -1.06 0.11 3.10; Si 2.40 1.58 1.72; O 1.99 2.72 0.67; O -0.33 2.16 -2.66"}, "hops": [{"top_eV": 1.28, "neighbours_at_the_top_Å": "O 2.19, O 2.23, Si 2.37, Si 2.44, Si 3.11, Si 3.26", "next_site_eV": 0.58, "neighbours_there_Å": "O 2.39, Si 2.44, Si 2.56, Si 2.60, Si 2.61, Si 2.88", "guest_moves_Å": 3.1, "film's_largest_move_Å": 1.2, "lesser_sites_passed": 1}, {"top_eV": 2.33, "neighbours_at_the_top_Å": "O 2.06, Si 2.33, Si 2.46, O 2.47, Si 2.60", "next_site_eV": 1.29, "neighbours_there_Å": "O 2.06, O 2.07, Si 2.36, Si 2.44, Si 2.93", "guest_moves_Å": 2.6, "film's_largest_move_Å": 1.2, "lesser_sites_passed": 1}, {"top_eV": 2.01, "top_is": "the highest point of a pull or a band, as no saddle converged", "neighbours_at_the_top_Å": "O 2.08, O 2.09, O 2.26, Si 2.56, O 2.61", "next_site_eV": 1.39, "neighbours_there_Å": "O 2.10, O 2.12, O 2.12, O 2.23, Si 2.50", "guest_moves_Å": 1.0, "film's_largest_move_Å": 1.1}, {"top_eV": 1.98, "neighbours_at_the_top_Å": "O 2.01, O 2.08, O 2.73", "next_site_eV": 1.01, "neighbours_there_Å": "O 2.17, O 2.27, Si 2.43, Si 2.44, O 2.44", "guest_moves_Å": 1.5, "film's_largest_move_Å": 0.9}, {"top_eV": 2.21, "top_is": "the highest point of a pull or a band, as no saddle converged", "neighbours_at_the_top_Å": "O 2.33, Si 2.47, O 2.63, Si 2.65", "next_site_eV": 1.16, "neighbours_there_Å": "O 2.19, O 2.29, Si 2.40, Si 2.52, O 2.73", "guest_moves_Å": 2.5, "film's_largest_move_Å": 0.8, "lesser_sites_passed": 1}, {"top_eV": 1.8, "neighbours_at_the_top_Å": "O 2.13, O 2.32, O 2.52", "next_site_eV": 1.98, "neighbours_there_Å": "O 2.07, O 2.18, O 2.34, O 2.77", "guest_moves_Å": 2.3, "film's_largest_move_Å": 1.1, "lesser_sites_passed": 1}], "film's_bonds_changed_at_the_end": {"broken": {"Si–O": 1}, "made": {"Si–O": 1}}, "lasting_change_in_the_film_eV": 0.0}}, "cell 2": {"search": "7 paths that a learned potential proposed, 1098 pulls (449 of them drawing together atoms of the film that had lost a bond) and 16 bands met 398 sites and 80 converged saddles, in 44,643 force calls, of which the last 14,732 gained little or nothing.", "barrier_eV": {"r²SCAN": 3.17, "r²SCAN+rVV10": 3.14, "PBEsol": 3.51, "HSE06": 3.28, "DD-PBE0": 3.27}, "r²SCAN": {"lowest_site": {"film's_bonds_changed": {"broken": {"Si–Si": 1}}, "neighbours_Å": "Si 2.27, Si 2.35, O 2.39, Si 2.46, O 2.52, Si 2.52", "cell's_moment_μB": 1.0, "guest's_Hirshfeld_moment_μB": 0.66, "highest_filled_level": {"over_the_film's_valence_edge_eV": -0.73, "share_on_the_guest": 0.41}, "lowest_empty_level": {"over_the_film's_valence_edge_eV": 0.39, "share_on_the_guest": 0.46}, "film's_strain_energy_eV": 4.16, "atoms_within_3.6_Å_of_the_guest_xyz": "Si -0.88 0.09 -2.09; Si 0.51 -2.08 -0.97; O 2.29 0.57 0.36; Si 0.36 -1.60 1.83; O -0.61 2.44 0.09; Si -2.43 -0.62 0.31; O -0.24 1.67 2.45; Si 2.39 -0.31 1.80; O -1.38 1.64 -2.38; Si -1.66 2.73 -1.18; O -2.80 -0.80 1.92; Si -0.38 3.07 1.64; O 1.95 -2.60 -1.44; O -0.49 -3.29 -1.28"}, "highest_top": {"distance_from_the_lowest_site_Å": 7.7, "film's_bonds_changed_since_then": {"broken": {"Si–O": 2}, "made": {"Si–Si": 2}}, "neighbours_Å": "O 1.68, O 2.13, O 2.43, O 2.51, O 2.76", "cell's_moment_μB": 1.0, "guest's_Hirshfeld_moment_μB": 0.87, "highest_filled_level": {"over_the_film's_valence_edge_eV": 0.14, "share_on_the_guest": 0.79}, "lowest_empty_level": {"over_the_film's_valence_edge_eV": 1.48, "share_on_the_guest": 0.59}, "film's_strain_energy_eV": 8.07, "atoms_within_3.6_Å_of_the_guest_xyz": "O 1.63 0.21 0.34; O 0.71 -1.16 -1.64; O -1.60 -1.50 -1.04; O -0.08 2.28 1.03; O -2.48 -0.61 1.06; Si -0.53 -2.13 -2.12; Si 2.04 -0.68 -2.61; Si -2.94 -1.76 -0.03; O -2.11 1.50 2.44; Si 1.39 3.06 1.28"}, "hops": [{"top_eV": 2.75, "neighbours_at_the_top_Å": "Si 2.32, Si 2.41, Si 2.41, O 2.45, O 2.45", "next_site_eV": 1.94, "neighbours_there_Å": "O 2.07, O 2.31, Si 2.35, Si 2.38, Si 2.46, O 2.68", "guest_moves_Å": 4.1, "film's_largest_move_Å": 1.7, "lesser_sites_passed": 6}, {"top_eV": 3.14, "neighbours_at_the_top_Å": "O 2.05, O 2.15, Si 2.31, O 2.78", "next_site_eV": 2.17, "neighbours_there_Å": "O 1.88, O 2.22, Si 2.48, Si 2.50", "guest_moves_Å": 0.7, "film's_largest_move_Å": 1.0}, {"top_eV": 2.95, "neighbours_at_the_top_Å": "O 1.86, O 2.44, Si 2.45, Si 2.51", "next_site_eV": 1.45, "neighbours_there_Å": "O 1.70, O 2.13, Si 2.42, Si 2.56, Si 2.61", "guest_moves_Å": 1.8, "film's_largest_move_Å": 1.9, "lesser_sites_passed": 2}, {"top_eV": 3.01, "neighbours_at_the_top_Å": "O 1.68, O 2.09, Si 2.48, Si 2.48, Si 3.33", "next_site_eV": 1.21, "neighbours_there_Å": "O 1.67, O 2.10, Si 2.46, Si 2.54, Si 3.01", "guest_moves_Å": 0.4, "film's_largest_move_Å": 1.5}, {"top_eV": 3.17, "neighbours_at_the_top_Å": "O 1.68, O 2.13, O 2.43, O 2.51, O 2.76", "next_site_eV": 2.05, "neighbours_there_Å": "O 1.70, O 2.10, O 2.12, Si 2.46", "guest_moves_Å": 2.0, "film's_largest_move_Å": 1.0, "lesser_sites_passed": 5}, {"top_eV": 2.97, "neighbours_at_the_top_Å": "O 1.68, O 2.20, O 2.56, O 2.87", "next_site_eV": 2.83, "neighbours_there_Å": "O 1.67, O 2.07, O 2.12, O 2.54", "guest_moves_Å": 3.4, "film's_largest_move_Å": 4.8, "lesser_sites_passed": 5}], "film's_bonds_changed_at_the_end": {"broken": {"Si–O": 2}, "made": {"Si–Si": 2}}, "lasting_change_in_the_film_eV": -0.5}}}, "doubts": ["Some of these results are doubtful; see the notes after them."], "notes_on_the_results": {"doubts": ["At the highest top in cell 1, the state in r²SCAN and r²SCAN+rVV10 has a moment of about 1 μB, but the structure was found with 3."]}, "run_times": ["further relaxations at one charge, in r²SCAN at the searches' cutoff, in our DFT code, 2 runs (111 atoms): 228 to 257 s each on one H100.", "a stretch of the search for hops, in r²SCAN at the searches' cutoff, in our DFT code, 6 runs (111 atoms): 684 to 4,224 s each on one H100.", "searches for saddles and their ends with a learned potential, and not DFT, 4 runs (111 atoms): 394 to 524 s each on one shared H100.", "saddles from proposed paths, in r²SCAN at the searches' cutoff, in our DFT code, 2 runs (111 atoms): 736 to 848 s each on one H100.", "bands that could complete a lower chain, in r²SCAN at the searches' cutoff, in our DFT code (111 atoms): 175 s on one H100.", "single points in r²SCAN, with the search for lower states, in our DFT code, 7 runs (110 to 111 atoms): 74 to 924 s each on 8 vCPUs (AMD EPYC 9755).", "single points in r²SCAN, then r²SCAN+rVV10, then PBEsol, with the search for lower states, in our DFT code, 6 runs (111 atoms): 244 to 553 s each on 8 vCPUs (AMD EPYC 9755).", "single points in HSE06, then DD-PBE0, with the search for lower states, in our DFT code, 6 runs (111 atoms): 31 to 96 s each on one H100.", "relaxations of the film with the guest taken out, in r²SCAN at the searches' cutoff, in our DFT code, 2 runs (110 atoms): 255 to 429 s each on 4 vCPUs (AMD EPYC 9755)."]}